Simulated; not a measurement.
{"formula": "TlScF4", "space_group": "C2/c", "property": "vacancy", "of": {"defect": "Tl vacancy", "charge": 0}, "method": {"name": "r²SCAN supercell, relaxed in a fixed cell", "program": "dft", "known_error": "In 25 pure metals the vacancy's energy was 0.3 eV from the measured one on average and up to 1.1 eV off, and five vacancies other than O's in compounds with a gap were 0.2 to 1.1 eV too low; no alloy or metallic compound was checked, and of magnetic compounds only two oxides, whose O vacancies were 0.3 and 0.9 eV too high."}, "notes": ["It is in a supercell of 72 atoms that repeats every 10.9 Å.", "In the compound the chemical potential of Tl is at most its element's, and wherever it is lower, the vacancy costs less by as much.", "Only the neutral defect was calculated, though in a crystal with a gap a charged one may cost less.", "The values leave out spin–orbit coupling.", "The remaining notes are on the crystal's structure and ground state.", "The gap of a halide in r²SCAN is typically 25 to 35% too narrow, by our tests.", "With spin–orbit coupling a gap in r²SCAN is usually too narrow, so it needn't be nearer the real one than the gap without."], "caution": "Some of these results are doubtful; see the notes after them.", "structure": {"cell": {"a": 13.614, "b": 5.314, "c": 5.691, "beta": 107.24}, "sites": [["Tl", "4e", 0, 0.2343, 0.25], ["Sc", "4c", 0.25, 0.25, 0], ["F", "8f", 0.1076, 0.3761, 0.9308], ["F", "8f", 0.2093, 0.0472, 0.6802]], "relaxed_in": "r²SCAN", "starting_structure": "a calculated one from the Alexandria database"}, "values": {"formation_energy_with_its_atom_put_in_its_element_eV": 3.62, "the_same_with_no_atom_moved_eV": 4.28, "element_as": "hcp Tl (space group P6_3/mmc)", "change_of_net_moment_muB": 1.0}, "ground_state": {"method": "r²SCAN", "program": "dft", "energy_above_hull_meV_per_atom": 0, "magnetic_order": "none"}, "notes_on_the_results": {"notes": ["Relaxing moves the nearest atoms: 4 F by 0.03 Å outwards on average. The distances that shorten by 0.4 Å or more, to under 3.6 Å, are 2 F–Tl from 3.79 to 2.94 Å. Further out, 2 Tl move by 0.7 Å.", "The crystal's gap in r²SCAN is 4.94 eV, and the vacancy leaves 1.0 empty states about 0.3 eV above the valence band.", "Many real oxides, nitrides and halides trap a hole on one or two anions beside a cation's vacancy, and a functional without exact exchange tends to spread it. So such a vacancy's empty levels may lie much deeper in the gap, and nothing here shows that it is a shallow acceptor.", "A learned potential (PET-OMat) gave DFT its first guess, and found no other low minimum by pushing the atoms around this vacancy. From the undistorted crystal, DFT reached the same energy."]}, "run_times": {"this_property": ["The learned potential PET-OMat, relaxations of a supercell with a vacancy (71 atoms, 1 defect position): 55 s on 16 vCPUs (AMD EPYC).", "r²SCAN relaxation in a fixed cell, 5 runs (9 k-points): from 21 s (72 atoms, 7 steps) to 65 s (71 atoms, 8 steps) on 16 vCPUs, summing to 4.0 min.", "r²SCAN single point, 7 runs (71 atoms, spin-polarised): from 20 s to 73 s (both of those: 9 k-points) on 16 vCPUs, summing to 5.1 min.", "r²SCAN single point, 2 runs (12 atoms): 19 s (54 k-points) and 30 s (108 k-points) on 4 vCPUs (Intel Xeon).", "Together these used 2.7 vCPU-hours.", "Its runs, timed or not, include those on the perfect crystal, but not any shared ones behind its element's energy."]}}